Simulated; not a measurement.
{"title": "Si in place of Ga, by its depth in GaAs(001)-β2(2×4)", "sort": "surface segregation", "process": "epitaxy on GaAs from the vapour, or its doping, pretreatment or contamination", "equation": "Si (deep) + Ga (shallow) → Si (shallow) + Ga (deep)", "surface": "GaAs(001)-β2(2×4): two As dimers on top and one in a trench. It is clean.", "series": [{"series": "surface segregation, as the dopant changes (its sublattice: cation sites; crystal: GaAs; face: (001)-β2(2×4); cover: none)", "what_changes": "the dopant", "here": "Si"}, {"series": "surface segregation, as the face changes (dopant: Si; its sublattice: cation sites; crystal: GaAs; cover: none)", "what_changes": "the face", "here": "(001)-β2(2×4)"}, {"series": "surface segregation, as its sublattice changes (dopant: Si; crystal: GaAs; face: (001)-β2(2×4); cover: none)", "what_changes": "its sublattice", "here": "cation sites"}, {"series": "surface segregation, as the crystal changes (dopant: Si; its sublattice: cation sites; face: (001)-β2(2×4); cover: none)", "what_changes": "the crystal", "here": "GaAs"}], "method": {"slab": "The slab has 11 atomic layers, and was built at the bulk's r²SCAN+rVV10 lattice constants. Its lowest two layers are held, as is the underside's ending of H on three dangling bonds in four. The top's reconstruction and cover were chosen, and weren't tested against others. The dopant was relaxed from the lattice's sites, and from those with four neighbours in the lattice also with one bond stretched. No other form, such as an interstitial, was searched for. For this record DFT relaxed all but the 56 held atoms of the slab's 188 (Ga₇₅SiAs₈₈H₂₄), in a periodic cell of 15.97 by 15.97 Å at 90° (2.55 nm²) that is 27.5 Å high.", "dft": "Plane-wave PAW DFT in our DFT code, with a cutoff of 510 eV (around which the plane waves fade out), the single k-point (0.25, 0.25), Gaussian smearing of 0.02 eV and a dipole correction. Structures were converged on r²SCAN+rVV10's own forces, to 0.03 eV/Å unless a doubt says otherwise, by our optimiser, in which a learned potential only chooses the next point. Each energy is then a single point with a search for lower electronic states, magnetic ones included. The values in HSE06-D3(BJ), rev-vdW-DF2 and RPBE are such single points on r²SCAN+rVV10's structures, and not those methods' own minima or saddles. RPBE has no dispersion term, so can put a state that dispersion binds, as it does a large adsorbed molecule, far too high.", "search": "Each slab was relaxed by DFT from the built lattice, with no search for rebuilt forms, so a lower form may exist.", "warnings": "The optimiser's points go through the program's interface for dynamics, which can warn of a trajectory's energy whenever the search jumps to an unrelated structure. A real change of electronic state at a given structure shows against its single point, and is then listed as a doubt."}, "known_errors": ["This sort of step missed our check against measurements. Against 6 measured segregation enthalpies on Si(001) and Ge(001), r²SCAN+rVV10 was off by 0.29 eV on average (53% of their mean size), and too low in 4. On the same structures the error was 0.30 eV (53%) in HSE06-D3(BJ), 0.26 eV (47%) in rev-vdW-DF2, 0.28 eV (51%) in RPBE. Of 9 differences over 0.3 eV between those cases, r²SCAN+rVV10 had the right sign in 8, and was off by 0.39 eV (72%) on average. The references are all one laboratory's, from growth that may not have reached equilibrium, and no compound was checked.", "On our structures, mostly of non-metals, VASP's single points repeated 133 of r²SCAN+rVV10's barriers to 0.008 eV on average (1% of their mean size), and 159 reaction energies to 0.012 eV (1%). A finer k-mesh moved such values by under 0.01 eV on average (under 1%), and by 0.17 eV at most.", "Segregation energies can depend more on the k-mesh than that average, where the dopant gives a carrier. A dopant can also give its carrier to the surface's own states, and its energy then needn't have levelled off by the deep reference's layer.", "Energies are electronic ones, extrapolated to no smearing, with no zero-point, thermal or entropy terms and no spin–orbit coupling. They hold for this slab and coverage, and the slab's size wasn't varied for this case."], "doubts": ["Some of these results are doubtful; see the notes after them."], "values": [{"quantity": "segregation energy to the second atomic layer (a fourfold site)", "definition": "The neutral slab's energy with the Si atom there, less that with it in the sixth atomic layer, so it's negative where the shallower site is favoured. There is one Si atom to 255 Å² of the face, so neither state is the dilute bulk's. Where a layer has several such sites, the lowest counts.", "eV": {"r²SCAN+rVV10": -0.29, "HSE06-D3(BJ)": -0.32, "rev-vdW-DF2": -0.22, "RPBE": -0.2}, "agreement": "The slab's 3 methods with dispersion agree on the sign, and span 0.10 eV, or 34% of r²SCAN+rVV10's value. RPBE, without dispersion, has the same sign as r²SCAN+rVV10."}, {"quantity": "segregation energy to the second atomic layer (a threefold site)", "definition": "As for the value before, at this site.", "eV": {"r²SCAN+rVV10": -0.14, "HSE06-D3(BJ)": -0.21, "rev-vdW-DF2": -0.03, "RPBE": 0.0}, "agreement": "The slab's 3 methods with dispersion agree on the sign, and span 0.18 eV, or 129% of r²SCAN+rVV10's value."}, {"quantity": "segregation energy to the fourth atomic layer", "definition": "As for the value before, at this site.", "eV": {"r²SCAN+rVV10": -0.23, "HSE06-D3(BJ)": -0.24, "rev-vdW-DF2": -0.19, "RPBE": -0.19}, "agreement": "The slab's 3 methods with dispersion agree on the sign, and span 0.05 eV, or 22% of r²SCAN+rVV10's value. RPBE, without dispersion, has the same sign as r²SCAN+rVV10."}], "notes": ["HSE06-D3(BJ)'s values are less sure, since the program warned of the state “Si in the second atomic layer (a threefold site)” (dispersion reference change)."], "states": {"about": "All of these are r²SCAN+rVV10's, unless a key names another method. An atom's number is its place in the cell, and a bonded neighbour is any atom within about 1.3 times the sum of the covalent radii, which at a saddle can be a mere contact. Bader's charges are left out where their basins were doubtful, and on a slab with covalent bonds between like atoms, where their signs can mislead. Löwdin's are on another scale, and are too positive by the electrons that their orbitals miss, as their mean shows. Atoms' moments are Hirshfeld's. A slab's gap and edges are those of the whole thin slab at its k-points, surface states and underside included, so they aren't the material's own. Those points omit Γ, so they can overstate even the slab's gap, and serve only to compare states. The dipole is the whole cell's, and is positive where its positive end is on top.", "each": [{"state": "Si in the second atomic layer (a fourfold site)", "formula": "Ga₇₅SiAs₈₈H₂₄", "forms_relaxed_by_dft": 4, "bonded_neighbours_Å": {"Si13": "As30 2.35, As4 2.40, As3 2.43, As26 2.47"}, "loewdin_charges_e": {"Si13": 0.32, "mean of all atoms": 0.03}, "moments_muB": {"cell": 1.0, "Ga14": 0.47}, "gap_eV": {"r²SCAN+rVV10": 0.76, "HSE06-D3(BJ)": 1.0}, "band_edges_from_the_vacuum_eV": {"r²SCAN+rVV10": {"highest_filled": -4.63, "lowest_empty": -3.88}, "HSE06-D3(BJ)": {"highest_filled": -4.67, "lowest_empty": -3.67}}, "dipole_e_Å": -0.81, "positions_Å": "As3 4.21 6.66 21.09; As4 7.91 6.68 21.14; Si13 6.11 6.26 19.62; As26 6.08 4.06 18.51; As30 6.08 8.00 18.05"}, {"state": "Si in the second atomic layer (a threefold site)", "formula": "Ga₇₅SiAs₈₈H₂₄", "forms_relaxed_by_dft": 2, "bonded_neighbours_Å": {"Si17": "As31 2.34, As6 2.35, As35 2.41"}, "loewdin_charges_e": {"Si17": 0.26, "mean of all atoms": 0.03}, "moments_muB": {"cell": 1.0, "Si17": 0.39}, "gap_eV": {"r²SCAN+rVV10": 0.82, "HSE06-D3(BJ)": 1.06}, "band_edges_from_the_vacuum_eV": {"r²SCAN+rVV10": {"highest_filled": -4.84, "lowest_empty": -4.02}, "HSE06-D3(BJ)": {"highest_filled": -4.93, "lowest_empty": -3.87}}, "dipole_e_Å": -0.83, "positions_Å": "As6 8.09 9.28 21.16; Si17 9.15 9.84 19.14; As31 10.15 8.01 18.08; As35 10.08 11.94 18.42"}, {"state": "Si in the fourth atomic layer", "formula": "Ga₇₅SiAs₈₈H₂₄", "forms_relaxed_by_dft": 8, "bonded_neighbours_Å": {"Si48": "As64 2.36, As31 2.37, As32 2.39, As60 2.43"}, "loewdin_charges_e": {"Si48": 0.35, "mean of all atoms": 0.03}, "moments_muB": {"cell": 1.0, "Ga14": 0.46}, "gap_eV": {"r²SCAN+rVV10": 0.76, "HSE06-D3(BJ)": 1.01}, "band_edges_from_the_vacuum_eV": {"r²SCAN+rVV10": {"highest_filled": -4.71, "lowest_empty": -3.96}, "HSE06-D3(BJ)": {"highest_filled": -4.76, "lowest_empty": -3.75}}, "dipole_e_Å": -1.04, "positions_Å": "As31 10.18 7.94 18.10; As32 13.94 8.61 18.31; Si48 12.15 8.13 16.80; As60 12.12 6.00 15.63; As64 11.99 10.00 15.36"}, {"state": "Si in the sixth atomic layer", "formula": "Ga₇₅SiAs₈₈H₂₄", "forms_relaxed_by_dft": 10, "bonded_neighbours_Å": {"Si79": "As64 2.35, As99 2.38, As63 2.38, As95 2.40"}, "loewdin_charges_e": {"Si79": 0.38, "mean of all atoms": 0.03}, "moments_muB": {"cell": 1.0, "Ga20": 0.44}, "gap_eV": {"r²SCAN+rVV10": 0.65, "HSE06-D3(BJ)": 0.87}, "band_edges_from_the_vacuum_eV": {"r²SCAN+rVV10": {"highest_filled": -4.59, "lowest_empty": -3.94}, "HSE06-D3(BJ)": {"highest_filled": -4.61, "lowest_empty": -3.74}}, "dipole_e_Å": -1.21, "positions_Å": "As63 8.12 10.05 15.40; As64 11.97 10.03 15.35; Si79 10.05 10.00 14.00; As95 10.05 8.00 12.68; As99 10.09 11.97 12.68"}]}, "notes_on_the_results": {"doubts": ["As DFT relaxed the state “Si in the fourth atomic layer”, As31–Si48 formed.", "In the deep reference an unpaired carrier is trapped on Ga20, 7.2 Å from the dopant. So that is no neutral dopant in the bulk, and each value depends on the reference's depth, through the two charges' attraction."]}, "run_times": ["r²SCAN+rVV10 relaxation in our DFT code, with the learned potential PET-MAD choosing the steps, 24 runs (188 atoms): 1,691 to 9,893 s each on 32 vCPUs (AMD EPYC, Intel Xeon).", "r²SCAN+rVV10 single point in our DFT code, with a search for lower electronic states, 24 runs (188 atoms): 271 to 903 s each on 32 vCPUs (AMD EPYC, AMD EPYC 9755, Intel Xeon).", "rev-vdW-DF2 single point in our DFT code, with a search for lower electronic states, 4 runs (188 atoms): 293 to 760 s each on 32 vCPUs (AMD EPYC 9755, Intel Xeon).", "RPBE single point in our DFT code, with a search for lower electronic states, 4 runs (188 atoms): 275 to 549 s each on 32 vCPUs (AMD EPYC, AMD EPYC 9755, Intel Xeon).", "HSE06-D3(BJ) single point in our DFT code, with a search for lower electronic states, 4 runs (188 atoms): 1,220 to 2,728 s each on 60 vCPUs (AMD EPYC, Intel Xeon)."]}